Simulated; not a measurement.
{"step": "SiI3CH3* → CH3* + SiI3*", "face": "tetragonal MoSi₂(110)", "about": "Part of a network of reactions for the thermal atomic layer deposition of MoSi2 on itself. The slab was cut from the crystal at rev-vdW-DF2's lattice (a = 3.215, c = 7.867 Å), and is 6.8 Å thick, with its lowest 50% of atoms held and Mo and Si outermost. In rev-vdW-DF2 its surface energy is 8% above that of the lowest face that was tried, (112), at chemical potentials midway between those of the film's equilibria with its two neighbouring solids. In rev-vdW-DF2's tests of this slab with Cl, CO and an adatom, a finer k-mesh than the energies' moved an energy of adsorption by up to 0.005 eV (0.2%), a wider cell (where the site was the same) by 0.007 eV (0.3%), and more held layers by 0.04 eV (2.1%), where the percentages are of those energies' mean size. The film is taken to be this form of the crystal, though it may grow in another, or be amorphous.", "method": "Plane-wave PAW DFT in our DFT code. rev-vdW-DF2 made the structures and vibrations, from starts that learned potentials proposed, and r²SCAN+rVV10, optB88-vdW and RPBE are single points on those structures. optB88-vdW is close kin to rev-vdW-DF2, so their agreement shows little, and RPBE has no dispersion, so it binds large fragments too weakly. A star marks what is adsorbed. Each fragment is alone in its cell on a clean face, where a film that grows is crowded and rough. Energies are electronic, with no zero-point energy unless they say so. The slab is Mo28Si56, with its lowest 42 atoms held, in a cell of 1.25 nm² by 25 Å, with a dipole correction. Its k-mesh is 2×2 shifted for structures and 3×3 for energies, which are extrapolated from a Gaussian smearing of 0.2 eV. Each energy had a search for lower electronic states. rev-vdW-DF2's also tested for a magnet, and the other methods have spin only where it found one. Wavenumbers are with the slab held still, so by the reduced mass the stretch of a bond to one of its atoms is too low, by up to about half where that atom is much the lighter. Reactants and products are each at their lowest found, and apart, from runs that aren't among those timed here. For a metal complex that any cycle doses, a whole silane, H2, O2, O3 and N2O, that is only among the forms in which it lands from the gas. Free molecules and solids were relaxed in rev-vdW-DF2 too, in cells and meshes of their own, and each method has one cutoff for them and the slab. Atoms count as bonded within 1.22 times the sum of their covalent radii plus 0.1 Å, and hollows of different stacking aren't told apart.", "search": "The learned potential PET-MAD began 18 scans and 40 guesses with the bonds half made, and refined the lowest, which it also tried at 24 other places. Another learned potential climbed from 32 copies of the lowest tops. DFT tried 2 of the lowest paths, and a lower one may exist. Moves between sites and conformers are taken to be faster than the step. One calculator jumped between all these structures, which is the likely cause of any warning on its trajectory's energy.", "known_errors": ["Against 15 barriers of small molecules on Ru, Rh, Ir and NiAl, derived from measurements (three are those of functionals that match molecular beams, one of them RPBE), the mean absolute error was 0.41 eV (46% of the mean size) in rev-vdW-DF2, 0.50 (55%) in r²SCAN+rVV10, 0.35 (39%) in optB88-vdW and 0.16 (18%) in RPBE. On average rev-vdW-DF2 put the 7 from the gas 0.56 eV (77%) too low, the 5 splittings on the surface 0.29 eV (31%) too low and the 3 recombinations 0.28 eV (22%) too high. In rev-vdW-DF2, 29 differences between them of over 0.2 eV (0.87 on average) were 58% off, and 86% had the right sign. So rev-vdW-DF2 missed our pass mark (0.2 eV and 25%, with differences under 50% off and 85% right in sign). RPBE met it. Trends between faces are barely tested. No measured case had a halogen, a precursor or a large ligand, or was on Mo or a silicide.", "A random 162 steps were searched again on PET-MAD alone, about three times as hard and from another seed. In rev-vdW-DF2 its top was over 0.1 eV lower (about 14% of a typical barrier) in 24, and that much higher in 11. Only 10 of the lower ones were converged saddles that lead to the products, and those were at most 0.5 eV lower.", "As a test of the program alone, VASP made r²SCAN+rVV10 single points on the same structures for 1099 steps of smaller fragments without spin. Its barriers differed from our DFT code's by a mean 0.004 eV (0.6% of their mean size), and by at most 0.03."], "outcome": "The top is a saddle that was converged on DFT's forces, with a negative curvature along its mode. DFT relaxations from its two sides gave the structures before and after it. Those could stop at 0.05 eV/Å, so either may be a shelf and no true minimum.", "top_above_the_reactants_eV": {"rev-vdW-DF2": 1.82, "r²SCAN+rVV10": 1.98, "optB88-vdW": 1.86, "RPBE": 1.79, "range": "0.19 eV, 10% of their mean size (0.16 eV without RPBE)"}, "top_above_the_free_molecule_eV": {"rev-vdW-DF2": -1.1, "r²SCAN+rVV10": -0.84, "optB88-vdW": -1.08, "RPBE": 0.59, "range": "1.69 eV, 187% of their mean size (0.26 eV without RPBE)", "signs": "differ, but only by RPBE's"}, "reaction_energy_eV": {"rev-vdW-DF2": 0.31, "r²SCAN+rVV10": 0.38, "optB88-vdW": 0.4, "RPBE": 0.32, "range": "0.09 eV, 26% of their mean size (0.09 eV without RPBE)", "signs": "agree"}, "rates": {"about": "By transition-state theory, at kT/h over the highest in free energy of the top and the two sides, with no tunnelling, diffusion or count of equivalent paths. Where two fragments meet, a constant is per site, and is to be multiplied by both coverages. The adsorbate's atoms vibrate harmonically on a rigid slab, with imaginary modes and those under 50 cm⁻¹ raised to that, which understates the entropy of what is loosely bound.", "°C": [200, 300, 400], "forward": {"rev-vdW-DF2_zero_point_change_to_the_top_eV": -0.1, "rev-vdW-DF2_prefactor_over_the_top_at_300_°C_per_s": "1.4e+13", "log10_rate_constant_per_s": {"rev-vdW-DF2": [-5.3, -2.0, 0.3], "r²SCAN+rVV10": [-7.0, -3.4, -0.9], "optB88-vdW": [-5.7, -2.3, 0.1], "RPBE": [-4.9, -1.7, 0.6], "range": [2.1, 1.7, 1.5], "range_without_RPBE": [1.7, 1.4, 1.2]}}, "backward": {"rev-vdW-DF2_zero_point_change_to_the_top_eV": -0.05, "rev-vdW-DF2_prefactor_over_the_top_at_300_°C_per_s": "1.5e+13", "log10_rate_constant_per_s": {"rev-vdW-DF2": [-2.4, 0.4, 2.3], "r²SCAN+rVV10": [-3.4, -0.5, 1.6], "optB88-vdW": [-1.9, 0.8, 2.7], "RPBE": [-1.9, 0.8, 2.7], "range": [1.5, 1.3, 1.1], "range_without_RPBE": [1.5, 1.3, 1.1]}}, "from_the_gas": {"about": "Of an ideal gas that is trapped at every collision, and then either leaves or takes this step, on 15 sites a nm².", "collisions_per_site_and_s_at_10_Pa": [3900.0, 3600.0, 3300.0], "log10_chance_per_collision": {"rev-vdW-DF2": [0.0, 0.0, 0.0], "r²SCAN+rVV10": [0.0, 0.0, 0.0], "optB88-vdW": [0.0, 0.0, 0.0], "RPBE": [-10.7, -9.5, -8.6], "range": [10.7, 9.5, 8.6], "range_without_RPBE": [0.0, 0.0, 0.0]}}}, "in_rev-vdW-DF2": {"apart": {"SiI3CH3*": "Si to 1 Si; I to 1 Mo (×3)", "CH3*": "C to 1 Mo and 1 Si; H to 1 Mo", "SiI3*": "I to 1 Mo (×2); Si to 1 Mo and 1 Si"}, "along_the_path": {"before": {"eV_against_the_top_on_the_structures_mesh": -0.74, "parting_C1–Si5_Å": 1.92, "bonded": "H to 1 Mo; Si to 1 Si; I to 1 Mo (×2)"}, "top": {"eV_against_the_top_on_the_structures_mesh": 0.0, "parting_C1–Si5_Å": 2.53, "bonded": "C to 1 Mo; Si to 1 Si; I to 1 Mo (×2)"}, "after": {"eV_against_the_top_on_the_structures_mesh": -0.34, "parting_C1–Si5_Å": 3.27, "bonded": "C to 1 Mo; Si to 1 Si; I to 1 Mo (×2)"}}, "at_the_top": {"bonds_to_the_slab_Å": {"C1–Mo(s)": [2.29], "Si5–Si(s)": [2.52], "I6–Mo(s)": [2.84], "I8–Mo(s)": [2.85]}, "own_bonds_Å": {"C1–H2": 1.12, "C1–H3": 1.1, "C1–H4": 1.1, "Si5–I6": 2.7, "Si5–I7": 2.57, "Si5–I8": 2.7}, "bader_charge_e": -0.69, "bader_charges_e": {"C1": -0.46, "H2": 0.01, "H3": 0.01, "H4": 0.01, "Si5": 0.81, "I6": -0.34, "I7": -0.39, "I8": -0.35}, "work_function_eV": {"clean": 4.45, "with_it": 4.9}, "d_band_centre_of_the_bonded_atoms_when_clean_eV": -0.11, "largest_move_of_a_slab_atom_Å": 0.17, "wavenumbers_cm-1": "396i 24 30 34 42 67 79 85 105 110 111 177 232 303 318 325 352 591 1107 1323 1369 2713 2941 3013", "structure_Å": "C1 0.00 0.00 2.30; H2 -0.33 1.04 2.03; H3 -0.82 -0.38 2.93; H4 0.90 0.18 2.92; Si5 0.77 -2.38 2.69; I6 -0.81 -4.57 2.77; I7 0.55 -1.90 5.21; I8 3.40 -2.99 2.80; Mo(s) -0.08 0.07 0.01; Si(s) 0.77 -2.46 0.17; Mo(s) -0.94 -4.45 -0.06; Mo(s) 3.38 -2.95 -0.05"}}, "run_times": ["a search for a fragment's poses with the learned potential PET-MAD (92 atoms): 605 s on 16 vCPUs (AMD EPYC).", "a search for a step's saddles with the learned potential PET-MAD (92 atoms): 1,986 s on 16 vCPUs (AMD EPYC).", "rev-vdW-DF2 search for a saddle and its ends in our DFT code, with the learned potential PET-MAD choosing the steps (92 atoms): 1,084 s on 16 vCPUs (Intel Xeon).", "rev-vdW-DF2 relaxation of a slab in our DFT code (84 atoms): 23 s on 16 vCPUs (AMD EPYC).", "rev-vdW-DF2 single point on a slab in our DFT code, with a search for lower electronic states, 3 runs (84 to 92 atoms): 23 to 314 s each on 16 vCPUs (AMD EPYC).", "r²SCAN+rVV10 single point on a slab in our DFT code, with a search for lower electronic states, 2 runs (84 to 92 atoms): 89 to 190 s each on 16 vCPUs (AMD EPYC).", "optB88-vdW single point on a slab in our DFT code, with a search for lower electronic states, 2 runs (84 to 92 atoms): 34 to 51 s each on 16 vCPUs (AMD EPYC).", "RPBE single point on a slab in our DFT code, with a search for lower electronic states, 2 runs (84 to 92 atoms): 37 to 54 s each on 16 vCPUs (AMD EPYC).", "searches for saddles and their ends with a learned potential, and not DFT (92 atoms): 20 s on one shared H100.", "rev-vdW-DF2 force constants of an adsorbate by finite differences in our DFT code, 2 runs (92 atoms): 340 to 576 s each on 16 vCPUs (AMD EPYC, Intel Xeon)."]}